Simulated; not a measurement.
{"property": "binding energies and charge levels of a defect pair", "host": "wurtzite ZnO", "formula": "ZnO", "space_group": "P6_3mc", "defect": "F on a site of O next to Li on a site of Zn", "symbol": "F_O–Li_Zn", "method": "The defects' values and the gaps are calculated by DFT, and not measured. The main ones are the hybrid HSE06's, with PBE0's and r²SCAN's beside them where those were obtained. The program is the DFT code, a plane-wave PAW code, at 420 eV, with one mean-value k-point in each supercell. In every functional the cell is held at r²SCAN's lattice, and the host's sites and the distances between them are r²SCAN's. At each charge r²SCAN relaxed many starts in the small cell (sites, bonds made or broken, spins and random moves), and the best of those in the main cell. HSE06 then relaxed the best few at the charges that might be stable, with further starts where a carrier might settle on one atom. PBE0, whose gap is wider, relaxed HSE06's lowest states again. Charged cells have Kumagai and Oba's correction (Phys. Rev. B 89, 195205), by our own code, with the static permittivity. Band edges are the perfect crystal's in the same functional, a hybrid's from a coarse mesh plus r²SCAN's change to a fine one, and they aren't shifted to the measured gap. As a check of the size, r²SCAN's lowest structures were relaxed again in the large cell. There is no spin–orbit coupling, dispersion term or vibrational energy. Each run's spin is collinear and fixed. Open shells with no net spin were tried only on dangling bonds in a covalent crystal, or where some moments had turned over by themselves. Holes on separate anions were mostly tried only with parallel spins, so their net spin is undecided.", "known_error": "Against 60 measured levels of pairs, most of them in Si and none a deep one in an oxide, this method's HSE06 missed by 0.09 eV on average and by at most 0.42, so close levels or spins may be in the wrong order, and 14 of the 60 came out metastable or at or beyond a band's edge. Against 18 measured binding energies HSE06 missed by 0.21 eV on average and by at most 0.74, nearly always binding too strongly. Other functionals' values weren't checked against measurements. Levels in wide-gap oxides and nitrides are probably less sure, since they move with the share of exact exchange. The large cell moved about 95% of r²SCAN's levels and bindings by 0.09 eV or less, though it tends to move a layered host's further. Searching 61 defects again, with three times the random moves, found a lower state in HSE06 for 5 of them, by 0.2 to 0.5 eV, and at 7 of 183 stable charges.", "definitions": "The two parts are nearest neighbours of their kinds of site, and an interstitial lies beside its partner or on an atom beside it. A binding energy is the separate parts' energy less the pair's, so it's positive where they attract. At a fixed charge the parts share it in the cheapest way that their counted states allow, which may leave a hole (h⁺) or an electron (e⁻) to the crystal. At a given Fermi level each has its own stable charge, and electrons come and go at that level. A neutral defect is the lowest of its neutral state and its charged ones with their carriers given to the crystal, at the band's edge or self-trapped. Each charge has the lowest sites, shape and spin that were found for it, so a level may join states on unlike sites. Levels are thermodynamic. Stable charges, structures and unlabelled values are HSE06's. A level at or just beyond an edge is of a localised state, and may lie inside the real gap, above all where HSE06's is too narrow. Another functional's values are for the same charges, from its own valence band, and may lie outside its own gap. They're left out where no such state was obtained in it, or its lowest isn't counted. A state isn't counted if a carrier has over 30% of its weight spread on the far half of the atoms, so shallow, hydrogen-like levels are missing, and such a donor or acceptor shows as charged across the gap. Nor is one in which the host breaks down at an extreme charge, by joining its anions with more holes than the parts bring or by further atoms leaving their sites, though most that have a milder charge's shape do count, as do most pairs with v_O at +2. Such states weren't searched in full. A state's energy is its cell's less the perfect cell's, with its electrons exchanged at the valence band's top and no reservoir for its atoms. Its nearest atoms are in Å from its middle. An atom's moment is the spin in its share of the cell, which can be a neighbour's dangling bond's. A small v is a vacancy.", "notes_with_values_in_HSE06_unless_they_name_another_method": ["Some of these results are doubtful; see the notes after them."], "band_gap_eV": {"HSE06": 2.53, "PBE0": 3.21, "r2SCAN": 1.24}, "binding_energies": {"at_fixed_charge": [{"reaction": "F_O(+1) + Li_Zn(-1) → F_O–Li_Zn(0)", "binding_eV": {"HSE06": 0.9, "PBE0": 0.9, "r2SCAN": 0.85, "r2SCAN_in_the_large_cell": 0.84}}], "by_fermi_level_in_HSE06": [{"fermi_level": "the valence band's top", "reaction": "F_O(+1) + Li_Zn(0) + e⁻ → F_O–Li_Zn(0)", "binding_eV": {"HSE06": 0.77}}, {"fermi_level": "mid-gap", "reaction": "F_O(+1) + Li_Zn(-1) → F_O–Li_Zn(0)", "binding_eV": {"HSE06": 0.9}}, {"fermi_level": "the conduction band's bottom", "reaction": "F_O(+1) + Li_Zn(-1) → F_O–Li_Zn(0)", "binding_eV": {"HSE06": 0.9}}], "between_neutral_defects_in_HSE06": {"binding_eV": {"HSE06": 3.3}, "with_their_carriers_in_the_crystal": ["F_O(+1)"]}, "further_apart_in_r2SCAN": {"charge": 0, "about": "Some pairings beyond nearest neighbours, on the nearest pair's kinds of site, each relaxed once at its spin, with no search. A negative energy means that it's bound more strongly.", "pairings": [{"sites_apart_Å": 3.23, "energy_above_the_nearest_pair_eV": {"r2SCAN": 0.41}}, {"sites_apart_Å": 3.79, "energy_above_the_nearest_pair_eV": {"r2SCAN": 0.45}}, {"sites_apart_Å": 4.57, "energy_above_the_nearest_pair_eV": {"r2SCAN": 0.47}}]}}, "stable_charges_in_HSE06": [0], "charge_transition_levels": [], "parts_alone": {"F_O": {"stable_charges_in_HSE06": [1], "charge_transition_levels": []}, "Li_Zn": {"stable_charges_in_HSE06": [0, -1], "charge_transition_levels": [{"transition": "(0/-1)", "above_valence_band_eV": {"HSE06": 0.13, "PBE0": 0.5}, "below_conduction_band_in_HSE06_eV": 2.4}]}}, "states": [{"method": "HSE06", "charge": 1, "stable_for_fermi_levels_eV": null, "net_spin_μB": 1, "structure": "One F lies on a 4-fold site of O, with 1 Li at 1.96 Å and 3 Zn at 2.14 to 2.17 Å. One Li lies on a 4-fold site of Zn, with 3 O at 1.85 to 2.35 Å and 1 F at 1.96 Å. Those two atoms are 1.96 Å apart. Its largest moments, in μB, are 0.69 on O.", "energy_eV": {"HSE06": 2872.143}, "of_which_Kumagai_Oba_correction_eV": 0.078}, {"method": "HSE06", "charge": 0, "stable_for_fermi_levels_eV": [0.0, 2.53], "net_spin_μB": 0, "structure": "One F lies on a 4-fold site of O, with 3 Zn at 2.11 to 2.14 Å and 1 Li at 2.15 Å. One Li lies on a 4-fold site of Zn, with 3 O at 1.92 Å and 1 F at 2.15 Å. Those two atoms are 2.15 Å apart.", "energy_eV": {"HSE06": 2871.812}, "of_which_Kumagai_Oba_correction_eV": 0, "nearest_atoms": ["F 0.00 1.02 -0.34", "Li 0.00 -1.02 0.34", "O 1.61 -1.81 -0.32", "O -1.61 -1.81 -0.32", "O 0.00 -0.88 2.26", "Zn 1.75 1.97 0.35", "Zn -1.75 1.97 0.35", "Zn 0.00 0.96 -2.48"], "next_state_found": {"method": "HSE06", "higher_by_eV": {"HSE06": 0.02}, "net_spin_μB": 0, "structure": "One F lies on a 4-fold site of O, with 3 Zn at 2.11 to 2.12 Å and 1 Li at 2.16 Å. One Li lies on a 4-fold site of Zn, with 3 O at 1.92 Å and 1 F at 2.16 Å. Those two atoms are 2.16 Å apart."}}], "search": {"charges_tried": [-2, -1, 0, 1], "r2SCAN_relaxations_in_the_small_cell": 122, "r2SCAN_relaxations_in_the_main_cell": 7, "HSE06_relaxations": 6}, "host_crystal": {"lattice": "relaxed in r²SCAN", "primitive_cell_Å": ["3.2351 0.0000 0.0000", "-1.6176 2.8017 0.0000", "0.0000 0.0000 5.2112"], "atoms_Å": ["Zn 0.0000 1.8678 5.2096", "Zn 1.6176 0.9339 2.6040", "O 0.0000 1.8678 1.9767", "O 1.6176 0.9339 4.5823"], "static_permittivity_in_r2SCAN_xx_yy_zz": [8.8, 8.8, 9.7], "supercells": {"small": {"atoms": 72, "nearest_image_Å": 10}, "main": {"atoms": 140, "nearest_image_Å": 12.4, "matrix": [[2, 4, -1], [1, -3, -1], [-4, -3, -1]], "k_point": [0.23, -0.23, 0.25]}, "large": {"atoms": 280, "nearest_image_Å": 16}}}, "notes_on_the_results": {"notes_with_values_in_HSE06_unless_they_name_another_method": ["Li_Zn(0) has a state whose carrier is too diffuse for this cell (36% of it is on the far half of the atoms), which isn't counted. As the cell gives it, it would be stable by up to 0.06 eV, so a level near that band may be missing.", "HSE06 probably holds Li_Zn's hole far too weakly. Published DFT with a correction for holes (Lany and Zunger, 2009, arXiv:0905.0018) finds a deep acceptor, with the hole on one O and (0/-1) at 0.86 eV above the valence band. If so, whatever rests on neutral Li_Zn, or on a Fermi level at that band, is off by as much as the levels differ."]}, "run_times": ["search of many r²SCAN relaxations, four at a time, in the small cell, 7 runs (72 atoms): 312 to 1,036 s each on 16 vCPUs (AMD EPYC).", "r²SCAN relaxation, in the main cell, 15 runs: 40 to 312 s each on 8 vCPUs (AMD EPYC).", "HSE06 band edges, in the primitive cell (4 atoms): 8 s on 32 vCPUs (AMD EPYC).", "r²SCAN band edges, in the primitive cell, 2 runs (4 atoms): 5 to 10 s each on 32 vCPUs (AMD EPYC).", "HSE06 relaxation, in the main cell, 7 runs: 5 to 21 s each on one H100.", "r²SCAN relaxation, in the large cell: 57 s on 32 vCPUs (AMD EPYC).", "r²SCAN relaxation, in the large cell: 5 s on one H100.", "PBE0 relaxation, in the main cell, 2 runs: 5 to 6 s each on one H100.", "PBE0 band edges, in the primitive cell (4 atoms): 7 s on 32 vCPUs (AMD EPYC)."]}